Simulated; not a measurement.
{"formula": "LaFeRhGe2", "space_group": "I-4m2", "property": "band gap", "method": {"name": "HSE06, without phonons or spin–orbit coupling", "program": "dft", "known_error": "In our tests HSE06 closed several narrow gaps, of up to 0.3 eV, and an optical one of 0.75 eV. A zero can also be false where the real crystal has a lower symmetry."}, "notes": ["The remaining notes are on the crystal's structure and ground state.", "r²SCAN puts the magnetic metals Cr, Fe and Co too low in energy beside many of their compounds, so one that has been made can seem unstable, most of all where that element is among its competing phases.", "r²SCAN can give a metal moments that are too large, or that the real one lacks, and can choose the wrong order."], "caution": "The crystal's structure or ground state is in some doubt; see the notes after the results.", "values": {"band_gap_eV": 0.0}, "structure": {"cell": {"a": 4.187, "c": 10.605}, "sites": [["La", "2a", 0, 0, 0], ["Fe", "2c", 0, 0.5, 0.25], ["Rh", "2d", 0, 0.5, 0.75], ["Ge", "4e", 0, 0, 0.3732]], "relaxed_in": "r²SCAN", "starting_structure": "a calculated one, made by putting other elements into a structure from the Materials Project or the Crystallography Open Database and relaxing it with the learned potential PET-OMat"}, "ground_state": {"method": "r²SCAN", "program": "dft", "energy_above_hull_meV_per_atom": 60, "band_gap_eV": 0.0, "magnetic_order": "antiferromagnetic"}, "notes_on_the_results": {"notes": ["The remaining notes are on the crystal's structure and ground state.", "In its magnetic order, a distortion strains the crystal by up to 0.3%, which is averaged out in the structure that is given."]}, "run_times": {"this_property": ["HSE06 single point with band energies (10 atoms, 90 k-points, bands at 11 k-points, spin-polarised): 83 s on 16 vCPUs (AMD EPYC).", "HSE06 single point (10 atoms, 90 k-points, spin-polarised): 39 s on 16 vCPUs (AMD EPYC).", "Together these used 33 vCPU-minutes."]}}